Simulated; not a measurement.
{"formula": "NiTeSe", "space_group": "Pmn2_1", "property": "magnetic ground state among collinear orders", "method": {"name": "r²SCAN", "program": "dft", "known_error": "On metals of V to Ni other than oxides and halides in our tests, it told rightly whether a magnet has a net moment or is an antiferromagnet in 82 of 96, made strong magnets' net moments 14% too large on average, and gave moments to 13 of 22 that have no magnetic order. Its competing phases and elements may have used any of our builds. Put on one zero, their energies agreed within 0.13 meV per atom in nine of ten, but about one magnetic run in fifty ended in another state."}, "notes": ["The moments are spins alone, and a site's is that within a sphere whose radius is about 0.4 of its atom's shortest bond.", "Plain r²SCAN's moments in the antiferromagnetic metals that we tested were about right where the measured ones are large, but 1 to 2 μB too high where those are about 2 μB or less. Plain r²SCAN also gives moments, small or large, to many metals that have no magnetic order."], "caution": "Some of these results are doubtful; see the notes after them.", "values": {"magnetic_order": "antiferromagnetic", "kind_of_order_is_decided_in_this_method": true, "net_moment_μB_per_formula_unit": 0.0, "site_moments_μB": {"Ni": [1.02, -1.02]}, "with_spin_orbit": {"sizes_of_spin_moments_μB": {"Ni": 1.02}}, "without_it_on_the_same_k_points": {"sizes_of_spin_moments_μB": {"Ni": 1.03}}, "list_of_orders": [{"order": "the ground state's order (spins opposed in all of the Ni–Ni pairs at 3.88 Å, half at 4.42 Å, half at 4.60 Å, none at 5.20 Å and none at 6.27 Å)", "energy_meV_per_magnetic_atom": -105}, {"order": "spins opposed in none of the Ni–Ni pairs at 3.88 Å, all at 4.42 Å, all at 4.60 Å, none at 5.20 Å and none at 6.27 Å", "energy_meV_per_magnetic_atom": -94}, {"order": "spins opposed in all of the Ni–Ni pairs at 3.88 Å, half at 4.42 Å, half at 4.60 Å, all at 5.20 Å and none at 6.27 Å", "energy_meV_per_magnetic_atom": -87}, {"order": "spins opposed in all of the Ni–Ni pairs at 3.88 Å, half at 4.42 Å, half at 4.60 Å, none at 5.20 Å and all at 6.27 Å", "energy_meV_per_magnetic_atom": -82}, {"order": "parallel spins", "energy_meV_per_magnetic_atom": 0}]}, "structure": {"cell": {"a": 3.876, "b": 5.199, "c": 6.267}, "sites": [["Ni", "2a", 0, 0.2345, 0], ["Te", "2a", 0, 0.4526, 0.3785], ["Se", "2a", 0, 0.0467, 0.6249]], "relaxed_in": "r²SCAN", "starting_structure": "a calculated one from the Alexandria database"}, "ground_state": {"method": "r²SCAN", "program": "dft", "energy_above_hull_meV_per_atom": 47}, "notes_on_the_results": {"notes": ["The values with spin–orbit coupling rest on a further run, with no atom moved and the spins started along c. All the others leave it out. A first run with the coupling lost most or all of the spin moments, or their order, so the values with it are from a repeat, which started from larger moments and ended lower in energy.", "By their coarse meshes of k-points, the list's energies can be several meV off.", "Another structure of this formula, one from the Materials Project in space group P3m1, lies 39 meV per atom below the crystal.", "Spins are opposed in all of the Ni–Ni pairs at 3.88 Å and in half at 4.42 Å. The spins form (100) layers 1.9 Å apart, two up and two down. Only some starts reach its moments, and DFT often gives such a metal moments that the real one lacks, so this one's may not be real.", "This is the lowest state found from 21 collinear starts. The list's distances and energies, per Ni, are from rougher runs with fewer k-points, on one structure close to the final one. With the two compared states relaxed and with the full k-points, this state lies 66 meV per Ni below the state without moments. The list leaves out further states, from −67 up.", "By our own fit to the orders' energies, the couplings compete. So a non-collinear order, which this search leaves out, may be lower on the undistorted crystal, although this order's distortion can make up for that.", "In its magnetic order, a distortion strains the crystal by up to 0.5% and shifts atoms by up to 0.05 Å, which is averaged out in the structure that is given.", "The ground state's bands, in r²SCAN, touch or overlap only slightly, and that functional can close a real gap.", "Spin–orbit coupling takes the ground state's density of states at the Fermi level from 0.07 to 0.11 per eV per atom."]}}